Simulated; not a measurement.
{"formula": "La2Rh3PtGa4", "space_group": "P-4m2", "property": "optical response and colour of a metal", "method": {"name": "r²SCAN", "program": "dft", "known_error": "In our tests on 21 metals, its reflectance near 633 nm missed the measured one by 4 percentage points in the median, but by 19 to 28 in copper, TiN and AuAl₂, and in an earlier test by 38 in VN."}, "notes": ["The spectrum is that of independent particles, without local fields or spin–orbit coupling. The free electrons' damping isn't calculated, but taken as 0.1 eV. The transitions between bands are smeared by 0.1 eV, and their lifetimes, which would smooth peaks and dips, are left out.", "A reflectance is a flat surface's at normal incidence, and the colour is that of its mirror reflection in daylight. They and ε are means over polarisations. The film is free-standing and has that mean ε, and the sunlight is AM1.5G. The sphere is far smaller than the wavelength, and a value for a range is a mean over photon energy. The dip is the lowest clear local minimum from 390 to 750 nm, and its place is only rough.", "r²SCAN misplaces the f levels of La, so the transitions from or to them are unreliable.", "The lowest plasmon is taken as the first energy at which ε₁ rises through zero with an ε₂ under 2, or under 5 if that zero is sharp. The strongest peak of energy loss can lie far higher. Over 8 eV ε₁ often grazes zero, so the plasmon can be many eV wide, and another zero could have counted. Its energy hasn't been tested against measurement."], "values": {"unscreened_plasma_energy_of_free_electrons_eV": 4.06, "least_unscreened_plasma_energy_over_polarisations_eV": 3.09, "polarisation_of_plasmon_and_onset": "across c", "lowest_plasmon_eV": 13.09, "interband_onset_eV": null, "reflectance_percent": {"450 nm": 54, "550 nm": 54, "633 nm": 48, "650 nm": 49}, "permittivity_at_633_nm": {"ε1": 0.99, "ε2": 16}, "dip_in_reflectance": {"wavelength_nm": 630, "reflectance_percent": 48}, "interband_ε2": {"0.5 eV": 70, "0.75 eV": 64, "1 eV": 41, "1.25 eV": 26, "1.5 eV": 21, "2 eV": 16, "3 eV": 12, "5 eV": 6.5}, "colour_CIELAB": {"L*": 78, "a*": -4, "b*": -1, "C*": 4}, "sunlight_absorbed_by_an_opaque_piece_percent": 39, "daylight_through_a_10_nm_film_percent": 25, "width_of_hyperbolic_range_eV": 0.0, "absorption_of_a_small_sphere_in_water_um2_per_um3": {"400 to 700 nm": 18, "700 to 1350 nm": 5.9}, "mean_interband_ε2_from_800_to_2500_nm": 43}, "structure": {"cell": {"a": 4.279, "c": 10.334}, "sites": [["La", "2g", 0, 0.5, 0.2487], ["Rh", "1a", 0, 0, 0], ["Rh", "2g", 0, 0.5, 0.6287], ["Pt", "1b", 0.5, 0.5, 0], ["Ga", "1c", 0.5, 0.5, 0.5], ["Ga", "1d", 0, 0, 0.5], ["Ga", "2g", 0, 0.5, 0.8718]], "relaxed_in": "r²SCAN", "starting_structure": "a calculated one from the Alexandria database"}, "ground_state": {"method": "r²SCAN", "program": "dft", "energy_above_hull_meV_per_atom": 43, "magnetic_order": "none"}, "notes_on_the_results": {"notes": ["The free electrons' plasma energy is 4.06 eV (4.5 across c and 3.1 along c). The plasmon is given for light polarised across c, where the crystal conducts best. That polarisation's ε₁ first rises through zero at 1.86 eV, but with an ε₂ of 16 that is too damped to count as a plasmon. The lowest zero that is sharp, or has little loss, is the plasmon at 13.09 eV.", "Up to 8 eV, the mean ε₂ of the transitions between bands has a local peak of 19 at 2.2 eV. For light polarised across c, the ε₂ of the transitions between bands is already over 1 at 0.3 eV, the lowest energy that is looked at, so no onset is given. A clear window, in which it stays under 1 just above the plasmon, is looked for only where the plasmon lies under 5 eV.", "At 633 nm, depending on the polarisation, it reflects 51% across c and 43% along c, a contrast of 8 points.", "Between 0.5 and 5 eV, a small sphere of it in water absorbs with its most prominent peak at 1.85 eV, where its cross-section for each volume is 14 μm² per μm³ and ε is −3.2 + 11i for the polarisation that absorbs most. By 5 eV that cross-section has risen further, to 67. The sphere's plasmon needs ε₁ near −3.5 and a small ε₂.", "From 6.51 eV to 7.73 eV, ε₁ is negative for one polarisation and positive for another, and that is the widest of several such stretches. But to count as hyperbolic it has to be larger in size than ε₂ in both, and no such range is 0.05 eV wide. Within that stretch it comes nearest at 6.92 eV, where ε is 0.66 + 5.4i across c and −1.0 + 5.7i along c."]}, "run_times": {"this_property": ["r²SCAN single point with independent-particle optics (10 atoms, 294 k-points, 147-point k-mesh for the optics, 176 bands, k·p interpolation between the k-points): 87 s on 4 vCPUs (AMD EPYC)."]}}